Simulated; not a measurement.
{"step": "Ni(iPr-dad)* + O* → Ni(CH3CH(CH3)NCHCHNC(CH3)CH3)* + OH*", "abbreviations": {"iPr-dad": "1,4-diisopropyl-1,4-diazabutadiene, C8H16N2"}, "face": "Ni(111)", "about": "Part of a network of reactions for the thermal atomic layer deposition of Ni on itself. The slab was cut from the crystal at rev-vdW-DF2's lattice (a = 3.497 Å), and is 6.1 Å thick, with its lowest 50% of atoms held. It's a magnet in rev-vdW-DF2, with up to 0.7 μB on an atom, and the learned potentials that proposed its structures take no spin. In rev-vdW-DF2's tests of this slab with Cl, CO and an adatom, a finer k-mesh than the energies' moved an energy of adsorption by up to 0.01 eV (0.8%), a wider cell (where the site was the same) by 0.007 eV (0.4%), and more held layers by 0.01 eV (0.6%), where the percentages are of those energies' mean size. r²SCAN+rVV10 makes the clean slab a stronger magnet than rev-vdW-DF2 does (0.81 μB an atom against 0.65), and can stand apart on it: counted from CH₄ and H₂, it puts a C atom 0.48 eV higher, against at most 0.13 on the pure metals without spin.", "method": "Plane-wave PAW DFT in our DFT code. rev-vdW-DF2 made the structures and vibrations, from starts that learned potentials proposed, and r²SCAN+rVV10, optB88-vdW and RPBE are single points on those structures. optB88-vdW is close kin to rev-vdW-DF2, so their agreement shows little, and RPBE has no dispersion, so it binds large fragments too weakly. A star marks what is adsorbed. Each fragment is alone in its cell on a clean face, where a film that grows is crowded and rough. Energies are electronic, with no zero-point energy unless they say so. The slab is Ni100, with its lowest 50 atoms held, in a cell of 1.32 nm² by 25 Å, with a dipole correction. Its k-mesh is 2×2 shifted for structures and 2×2 shifted for energies, which are extrapolated from a Gaussian smearing of 0.2 eV. Each energy had a search for lower electronic states. rev-vdW-DF2's also tested for a magnet, and the other methods have spin only where it found one. Wavenumbers are with the slab held still, so by the reduced mass the stretch of a bond to one of its atoms is too low, by up to about half where that atom is much the lighter. Reactants and products are each at their lowest found, and apart, from runs that aren't among those timed here. Atoms count as bonded within 1.22 times the sum of their covalent radii plus 0.1 Å, and hollows of different stacking aren't told apart.", "search": "The learned potential PET-MAD began 18 scans and 40 guesses with the bonds half made, and refined the lowest, which it also tried at 24 other places. Another learned potential climbed from 32 copies of the lowest tops. DFT tried 4 of the lowest paths, and a lower one may exist. Moves between sites and conformers are taken to be faster than the step. One calculator jumped between all these structures, which is the likely cause of any warning on its trajectory's energy.", "known_errors": ["Against 15 barriers of small molecules on Ru, Rh, Ir and NiAl, derived from measurements (three are those of functionals that match molecular beams, one of them RPBE), the mean absolute error was 0.41 eV (46% of the mean size) in rev-vdW-DF2, 0.50 (55%) in r²SCAN+rVV10, 0.35 (39%) in optB88-vdW and 0.16 (18%) in RPBE. On average rev-vdW-DF2 put the 7 from the gas 0.56 eV (77%) too low, the 5 splittings on the surface 0.29 eV (31%) too low and the 3 recombinations 0.28 eV (22%) too high. In rev-vdW-DF2, 29 differences between them of over 0.2 eV (0.87 on average) were 58% off, and 86% had the right sign. So rev-vdW-DF2 missed our pass mark (0.2 eV and 25%, with differences under 50% off and 85% right in sign). RPBE met it. Trends between faces are barely tested. No measured case had a halogen, a precursor or a large ligand, or was on Mo or a silicide.", "In all 26 whole reactions that were checked against tabulated enthalpies (of metal halides, carbonyls and RuO₄), all four methods put the way from the gaseous precursor to the film too far uphill, by a mean 1.6 to 1.9 eV a molecule (47% to 57% of the mean size). Their spread doesn't show this error, and how it's shared among the steps is unknown.", "A random 162 steps were searched again on PET-MAD alone, about three times as hard and from another seed. In rev-vdW-DF2 its top was over 0.1 eV lower (about 14% of a typical barrier) in 24, and that much higher in 11. Only 10 of the lower ones were converged saddles that lead to the products, and those were at most 0.5 eV lower.", "As a test of the program alone, VASP made r²SCAN+rVV10 single points on the same structures for 1099 steps of smaller fragments without spin. Its barriers differed from our DFT code's by a mean 0.004 eV (0.6% of their mean size), and by at most 0.03."], "outcome": "The top is a saddle that was converged on DFT's forces, with a negative curvature along its mode. DFT relaxations from its two sides gave the structures before and after it. Those could stop at 0.05 eV/Å, so either may be a shelf and no true minimum.", "top_above_the_reactants_eV": {"rev-vdW-DF2": 0.92, "r²SCAN+rVV10": 0.71, "optB88-vdW": 1.0, "RPBE": 1.06, "range": "0.35 eV, 38% of their mean size (0.29 eV without RPBE)"}, "reaction_energy_eV": {"rev-vdW-DF2": 0.2, "r²SCAN+rVV10": -0.15, "optB88-vdW": 0.25, "RPBE": 0.26, "range": "0.41 eV, 191% of their mean size (0.40 eV without RPBE)", "signs": "differ"}, "rates": {"about": "By transition-state theory, at kT/h over the highest in free energy of the top and the two sides, with no tunnelling, diffusion or count of equivalent paths. Where two fragments meet, a constant is per site, and is to be multiplied by both coverages. The adsorbate's atoms vibrate harmonically on a rigid slab, with imaginary modes and those under 50 cm⁻¹ raised to that, which understates the entropy of what is loosely bound.", "°C": [200, 300, 400], "forward": {"rev-vdW-DF2_zero_point_change_to_the_top_eV": -0.17, "rev-vdW-DF2_prefactor_over_the_top_at_300_°C_per_s": "5.4e+12", "log10_rate_constant_per_s": {"rev-vdW-DF2": [4.7, 6.1, 7.2], "r²SCAN+rVV10": [6.9, 8.0, 8.8], "optB88-vdW": [3.8, 5.4, 6.6], "RPBE": [3.2, 4.9, 6.2], "range": [3.7, 3.1, 2.6], "range_without_RPBE": [3.1, 2.6, 2.2]}}, "backward": {"rev-vdW-DF2_zero_point_change_to_the_top_eV": -0.11, "rev-vdW-DF2_prefactor_over_the_top_at_300_°C_per_s": "7.8e+11", "log10_rate_constant_per_s": {"rev-vdW-DF2": [5.3, 6.5, 7.3], "r²SCAN+rVV10": [3.9, 5.3, 6.3], "optB88-vdW": [5.0, 6.2, 7.0], "RPBE": [4.6, 5.9, 6.7], "range": [1.4, 1.2, 1.0], "range_without_RPBE": [1.4, 1.2, 1.0]}}}, "in_rev-vdW-DF2": {"apart": {"Ni(iPr-dad)*": "Ni to 4 Ni; N to 1 Ni; C to 1 Ni", "O*": "O to 3 Ni", "Ni(CH3CH(CH3)NCHCHNC(CH3)CH3)*": "Ni to 3 Ni; C to 1 Ni (×2); N to 1 Ni", "OH*": "O to 3 Ni"}, "along_the_path": {"before": {"eV_against_the_top_on_the_structures_mesh": -0.83, "parting_C6–H7_Å": 1.11, "forming_H7–O28_Å": 2.48, "bonded": "Ni to 3 Ni; C to 1 Ni; N to 1 Ni; O to 3 Ni"}, "top": {"eV_against_the_top_on_the_structures_mesh": 0.0, "parting_C6–H7_Å": 1.37, "forming_H7–O28_Å": 1.19, "bonded": "Ni to 3 Ni; C to 1 Ni (×2); N to 1 Ni; O to 3 Ni"}, "after": {"eV_against_the_top_on_the_structures_mesh": -0.37, "parting_C6–H7_Å": 2.47, "forming_H7–O28_Å": 0.97, "bonded": "Ni to 3 Ni; C to 1 Ni (×2); N to 1 Ni; O to 3 Ni"}}, "at_the_top": {"bonds_to_the_slab_Å": {"Ni1–Ni(s)": [2.26, 2.47, 2.56], "C13–Ni(s)": [2.17], "C15–Ni(s)": [2.06], "N17–Ni(s)": [1.89], "O28–Ni(s)": [1.89, 1.9, 1.91]}, "own_bonds_Å": {"C2–C6": 1.52, "C6–H7": 1.37, "C6–C8": 1.51, "Ni1–N12": 1.94, "C6–N12": 1.38, "N12–C13": 1.37, "C13–C15": 1.45, "Ni1–N17": 1.94, "C15–N17": 1.43, "N17–C18": 1.49, "C18–C20": 1.52, "C18–C24": 1.52, "H7–O28": 1.19}, "bader_charge_e": -0.76, "bader_charges_e": {"Ni1": 0.46, "C2": 0.02, "C6": 0.32, "C8": 0.03, "N12": -1.09, "C13": 0.34, "C15": 0.19, "N17": -0.96, "C18": 0.33, "C20": 0.0, "C24": 0.01, "O28": -0.98}, "work_function_eV": {"clean": 5.34, "with_it": 4.03}, "d_band_centre_of_the_bonded_atoms_when_clean_eV": -1.46, "moment_of_the_cell_μB": {"clean": 64.57, "with_it": 64.18}, "largest_move_of_a_slab_atom_Å": 0.23, "wavenumbers_cm-1": "1263i 57 62 86 91 112 123 135 137 165 178 194 208 222 238 240 260 275 283 328 340 370 382 400 409 445 505 532 547 564 639 694 758 801 821 868 888 905 925 927 957 985 1032 1071 1080 1088 1120 1133 1146 1167 1187 1221 1278 1294 1305 1322 1339 1346 1356 1358 1393 1399 1414 1417 1422 1423 1434 1446 1450 2831 2858 2872 2906 2908 2920 2937 2967 2970 2972 3001 3010 3011 3024 3064", "structure_Å": "Ni1 0.00 0.00 1.90; C2 2.18 3.17 3.99; H3 3.19 3.18 4.42; H4 2.12 3.99 3.25; H5 1.46 3.40 4.79; C6 1.89 1.82 3.37; H7 2.72 1.89 2.28; C8 2.44 0.61 4.09; H9 3.52 0.72 4.28; H10 1.94 0.46 5.06; H11 2.29 -0.30 3.49; N12 0.68 1.60 2.76; C13 -0.14 2.63 2.37; H14 0.06 3.66 2.70; C15 -1.47 2.26 1.95; H16 -2.29 2.94 2.26; N17 -1.74 0.86 2.00; C18 -2.59 0.41 3.14; H19 -2.11 0.85 4.04; C20 -4.03 0.92 3.08; H21 -4.10 2.01 2.97; H22 -4.57 0.46 2.23; H23 -4.56 0.63 4.00; C24 -2.54 -1.10 3.26; H25 -1.51 -1.48 3.31; H26 -3.07 -1.43 4.17; H27 -3.03 -1.58 2.39; O28 3.28 2.02 1.23; Ni(s) -1.78 0.54 0.14; Ni(s) -0.45 -1.56 0.04; Ni(s) 0.80 0.59 -0.13; Ni(s) -0.47 2.76 0.22; Ni(s) 3.27 0.55 0.04; Ni(s) 2.01 2.79 0.02; Ni(s) 4.56 2.79 0.06"}}, "notes": ["Whatever has over nine atoms other than H is in a wider cell than the rest. Each energy is taken against its own cell's clean slab."], "run_times": ["a search for a fragment's poses with the learned potential PET-MAD (127 atoms): 1,393 s on 16 vCPUs (AMD EPYC).", "a search for a step's saddles with the learned potential PET-MAD (128 atoms): 3,262 s on 16 vCPUs (AMD EPYC).", "rev-vdW-DF2 search for a saddle and its ends in our DFT code, with the learned potential PET-MAD choosing the steps, 2 runs (128 atoms): 2,022 to 4,809 s each on 16 vCPUs (AMD EPYC).", "rev-vdW-DF2 relaxation of a slab in our DFT code (100 atoms): 535 s on 16 vCPUs (Intel Xeon).", "rev-vdW-DF2 single point on a slab in our DFT code, with a search for lower electronic states, 3 runs (100 to 128 atoms): 339 to 577 s each on 16 vCPUs (AMD EPYC, Intel Xeon).", "r²SCAN+rVV10 single point on a slab in our DFT code, with a search for lower electronic states, 2 runs (100 to 128 atoms): 732 to 940 s each on 16 vCPUs (AMD EPYC, Intel Xeon).", "optB88-vdW single point on a slab in our DFT code, with a search for lower electronic states, 2 runs (100 to 128 atoms): 354 to 526 s each on 16 vCPUs (AMD EPYC, Intel Xeon).", "RPBE single point on a slab in our DFT code, with a search for lower electronic states, 2 runs (100 to 128 atoms): 381 to 389 s each on 16 vCPUs (Intel Xeon).", "searches for saddles and their ends with a learned potential, and not DFT (128 atoms): 15 s on one shared H100.", "rev-vdW-DF2 force constants of an adsorbate by finite differences in our DFT code, 5 runs (128 atoms): 1,719 to 3,392 s each on 16 vCPUs (AMD EPYC, Intel Xeon)."]}